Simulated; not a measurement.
{"material": "amorphous SiO₂/largely crystalline HfO₂ with an oxide layer of 50% Ta and 50% Zr, at 10.9×10¹⁴ cations/cm²", "family": "thinner and thicker dipole layers between amorphous silica and largely crystalline hafnia", "design": {"dopant": "Ta", "codopant": "Zr", "share": 50, "cations": 12}, "added_cations_1e14_per_cm2": {"Ta": 5.44, "Zr": 5.44}, "method": "Learned potentials made this structure. NEP89 quenched the two films, and PET-MAD relaxed them, and then, with every mass set to 25 u, melted the middle of the stack at 5000 K, held it at 3200 K for 4.5 ps, cooled it to 1400 K in 9 ps and then to 100 K, and relaxed it. r²SCAN at 500 eV (PAW, Γ point, dipole correction) then relaxed it for up to 12 steps, towards 0.12 eV/Å. Atoms tagged 0 stayed where the potentials put them, and those tagged 2 moved as one body. The undoped stacks' and crystalline oxides' values were calculated beforehand in the DFT code, with the same PAW files. A threshold shift is the vacuum step of a blank, which is the same stack with a layer of HfO₂, less this stack's. The blank's layer has as many cations as this one. What HSE06 adds to the blank is taken from a blank with eight. No cell was tested for whether bonds still join the silica to the hafnia.", "check_against_measurements": "At this dose the method failed its check. With La, Al and Y, mean shifts from the blank were 0.37 V off, where predicting no shift gives 0.29, though the three came out in the measured order. From the stack with no layer, which wasn't the check's zero, they were 0.20 V off. The measured values were interpolated or scaled from other doses, and the other elements and quantities are unchecked at this one. Measured with Ta alone, in other stacks: about +0.1 V from a cap of unknown dose (Sato et al., VLSI Symposium 2008). No measured shift was compared for Zr.", "limits": "There is no silicon channel, gate metal or fixed charge, and the layer was put at the interface by hand. The potentials have no explicit long-range electrostatics. PET-MAD's energies favour large dipoles more than r²SCAN's do, so it probably exaggerates differences between layers. The slab's free faces can set its gap. The melt's height is fixed by an assumed volume for each oxide, which the added thickness mostly repeats.", "note": "This is one small glass. Its step scatters from glass to glass by 0.6 to 1.2 V, depending on the layer, so only the mean of many is a prediction. A state's shares are as the DFT code divides it among the atoms, and another division would give other shares.", "zero_of_the_shifts": "The blank only adds HfO₂ to HfO₂, which should shift nothing, yet its vacuum step lies 0.41 ± 0.05 V from that of the stack with no layer, for an unknown cause. So the zero of these shifts is unsure by about that much, and those from the blank were mostly more negative than the measured ones. This layer's mean shift is negative from the blank and positive from the stack with no layer, so the calculation doesn't show which way it moves a threshold.", "threshold_shift_of_all_cells_V": {"mean": -0.177, "standard_error": 0.065, "cells": 128, "mean_from_the_stack_with_no_layer": 0.232}, "r2SCAN": {"vacuum_step_hafnia_less_silica_eV": -1.993, "slab_gap_eV": 4.07, "highest_filled_state_shares": {"O": 0.95, "Si": 0.01, "Hf": 0.0, "Ta": 0.01, "Zr": 0.03}, "lowest_empty_state_shares": {"O": 0.34, "Si": 0.0, "Hf": 0.07, "Ta": 0.48, "Zr": 0.11}, "threshold_shift_V": 1.9, "largest_force_left_eV_per_angstrom": 0.502, "dopants": {"Ta": {"effective_coordination_number": 4.97, "oxygen_bond_angstrom": 1.938, "share_of_its_oxygens_on_Si": 0.04, "share_of_its_oxygens_on_Hf": 0.41}, "Zr": {"effective_coordination_number": 5.24, "oxygen_bond_angstrom": 2.078, "share_of_its_oxygens_on_Si": 0.18, "share_of_its_oxygens_on_Hf": 0.32}}, "Si_O_Si_bridges": 46, "oxygens_on_one_Si": 4, "O_O_bonds": 0}, "HSE06_on_that_structure": {"vacuum_step_hafnia_less_silica_eV": -2.131, "slab_gap_eV": 5.172}, "structure_from_the_learned_potentials": {"cell_angstrom": [10.5, 10.5, 31.0], "elements": "O O O O Si O O Si O O O Si O O Si O O Si O O O O O O O O O O Si O Si O Si O O Si O Si O O O O Si O Si O O Si O O Si Si Si O O Si O O O O O Si Si O Si Si O Si Si Si O O O O O O O O O O O Hf Hf O Hf Hf O O O O O O O O O O O O O Hf O Hf O Hf O O O Hf O O O O Hf O O O O O Hf O Hf O Hf Hf Hf Hf Hf Hf Hf Hf O O O Hf Hf O O Hf O O O Hf O Hf O Ta O O O O Ta Zr O Ta O O O O O O Zr O O O O Zr O O Ta O O O O O O Zr Ta Zr O O Zr Ta O", "tags": "101111010100111100110011010010011000100010010101010101110000000101001001112111112221212111222121222222121211122211112212112111112122122222221112111111111111111111111111111111111111111", "positions_angstrom": [[0.066, 3.46, 11.857], [8.316, 8.392, 5.459], [1.282, 2.561, 13.975], [1.534, 0.364, 12.332], [2.212, 1.368, 13.446], [8.474, 4.826, 12.884], [6.318, 6.711, 5.28], [4.779, 2.262, 11.777], [1.421, 1.264, 5.534], [6.724, 0.436, 10.073], [6.534, 1.057, 5.959], [5.37, 5.598, 5.972], [4.642, 9.295, 10.35], [4.437, 5.058, 9.499], [8.691, 8.785, 11.519], [8.612, 0.575, 18.207], [9.181, 1.003, 5.6], [1.27, 0.757, 8.831], [7.817, 9.975, 12.271], [8.906, 1.519, 11.169], [0.269, 9.429, 5.735], [5.67, 9.144, 5.767], [8.221, 7.382, 12.132], [3.278, 7.402, 9.186], [2.613, 5.385, 7.575], [6.675, 5.498, 11.041], [7.86, 4.992, 8.137], [8.038, 2.604, 7.317], [5.081, 5.294, 10.968], [3.978, 0.631, 5.735], [2.709, 4.539, 6.191], [9.164, 5.878, 10.334], [3.705, 7.988, 10.657], [3.137, 3.019, 6.488], [5.168, 0.045, 8.033], [8.206, 8.943, 8.359], [1.355, 9.94, 9.763], [0.126, 0.5, 6.118], [1.202, 4.577, 5.599], [2.591, 0.856, 7.904], [4.748, 3.893, 11.73], [9.595, 8.329, 7.781], [6.825, 8.054, 6.042], [4.422, 6.737, 11.451], [2.78, 1.459, 6.403], [4.433, 1.475, 10.356], [8.992, 4.563, 5.797], [8.148, 5.831, 11.653], [10.44, 6.802, 5.807], [6.32, 1.792, 12.215], [10.389, 5.257, 6.28], [1.262, 9.595, 11.361], [3.793, 6.082, 8.416], [0.869, 1.912, 9.903], [9.321, 3.453, 9.543], [7.45, 0.867, 11.457], [3.939, 5.173, 5.303], [8.042, 10.459, 7.794], [7.034, 8.044, 7.671], [0.086, 0.824, 7.73], [4.993, 6.322, 7.373], [9.786, 8.22, 6.165], [7.77, 4.099, 6.787], [8.297, 8.825, 9.945], [9.235, 4.966, 9.006], [5.181, 0.178, 9.659], [6.305, 4.276, 6.128], [5.329, 0.082, 6.41], [10.061, 2.566, 10.64], [7.97, 1.132, 6.682], [10.423, 5.112, 7.914], [10.288, 9.011, 11.699], [0.282, 7.666, 15.855], [1.954, 3.448, 21.421], [5.784, 7.028, 25.665], [9.982, 6.99, 21.97], [4.458, 1.811, 19.956], [4.679, 3.445, 22.026], [7.347, 8.545, 19.77], [2.259, 8.748, 20.084], [8.546, 1.776, 23.903], [1.826, 8.773, 25.292], [4.413, 0.025, 24.192], [9.604, 6.513, 18.305], [9.66, 3.526, 24.192], [6.128, 5.266, 21.623], [5.825, 5.271, 23.709], [9.97, 3.477, 22.088], [5.77, 0.027, 18.186], [4.491, 5.282, 20.412], [8.226, 7.022, 25.718], [2.974, 0.024, 25.716], [3.297, 5.275, 23.904], [3.958, 1.907, 17.106], [0.533, 7.026, 25.664], [2.042, 6.981, 21.869], [5.784, 3.524, 25.667], [0.576, 8.772, 23.707], [2.974, 3.524, 25.72], [1.826, 5.274, 25.292], [8.225, 0.024, 25.716], [7.078, 8.773, 25.293], [5.192, 8.576, 16.428], [1.826, 1.772, 25.292], [7.242, 3.513, 21.924], [0.574, 5.275, 23.706], [1.992, 0.035, 21.931], [0.816, 8.745, 21.6], [4.705, 7.183, 22.013], [3.297, 1.776, 23.903], [8.548, 8.774, 23.903], [8.546, 5.275, 23.902], [8.765, 6.934, 20.229], [4.879, 4.051, 18.214], [5.144, 10.117, 14.499], [9.96, 10.46, 22.014], [8.225, 3.526, 25.719], [5.824, 1.766, 23.71], [3.484, 7.087, 20.34], [0.574, 1.765, 23.708], [5.694, 2.043, 18.063], [4.707, 0.076, 22.034], [7.077, 1.772, 25.294], [6.153, 8.773, 21.621], [3.344, 10.454, 20.459], [0.938, 5.27, 21.676], [0.72, 1.702, 21.579], [8.608, 3.508, 20.364], [4.411, 3.525, 24.196], [5.95, 1.887, 21.548], [2.974, 7.024, 25.717], [5.825, 8.772, 23.709], [7.198, 0.082, 21.432], [9.663, 0.025, 24.19], [7.077, 5.274, 25.294], [3.297, 8.774, 23.902], [0.534, 3.526, 25.662], [4.412, 7.026, 24.193], [5.784, 0.025, 25.665], [0.533, 0.024, 25.664], [9.708, 1.738, 20.262], [8.742, 10.435, 20.114], [7.254, 7.056, 21.802], [9.663, 7.025, 24.19], [10.046, 5.119, 20.248], [8.969, 1.572, 16.63], [9.548, 3.58, 18.256], [7.811, 7.805, 14.759], [2.886, 9.963, 17.26], [7.042, 5.769, 16.838], [5.08, 5.452, 16.976], [10.348, 3.98, 13.743], [1.202, 5.551, 13.988], [1.73, 6.58, 15.408], [3.409, 6.055, 16.365], [5.476, 4.497, 15.38], [2.422, 8.459, 11.535], [7.492, 5.266, 20.048], [2.815, 8.091, 14.788], [1.891, 1.117, 19.63], [6.873, 9.353, 15.272], [9.157, 5.359, 15.351], [6.994, 2.291, 19.746], [0.339, 1.457, 16.687], [2.017, 5.594, 19.719], [3.367, 3.684, 19.953], [7.572, 8.548, 17.228], [7.205, 2.684, 16.816], [5.958, 8.655, 18.238], [1.89, 3.417, 18.478], [9.026, 2.859, 14.998], [0.991, 5.28, 16.703], [2.524, 0.462, 14.776], [3.651, 1.844, 12.846], [4.792, 8.893, 20.047], [7.499, 4.257, 15.382], [3.622, 9.598, 15.518], [8.887, 7.05, 16.352], [4.971, 6.962, 18.466], [9.903, 8.768, 20.099], [2.122, 1.369, 17.577], [0.438, 4.816, 18.384], [8.277, 0.269, 15.522]]}, "structure_after_r2SCAN": {"cell_angstrom": [10.5, 10.5, 31.0], "elements": "O O O O Si O O Si O O O Si O O Si O O Si O O O O O O O O O O Si O Si O Si O O Si O Si O O O O Si O Si O O Si O O Si Si Si O O Si O O O O O Si Si O Si Si O Si Si Si O O O O O O O O O O O Hf Hf O Hf Hf O O O O O O O O O O O O O Hf O Hf O Hf O O O Hf O O O O Hf O O O O O Hf O Hf O Hf Hf Hf Hf Hf Hf Hf Hf O O O Hf Hf O O Hf O O O Hf O Hf O Ta O O O O Ta Zr O Ta O O O O O O Zr O O O O Zr O O Ta O O O O O O Zr Ta Zr O O Zr Ta O", "tags": "101111010100111100110011010010011000100010010101010101110000000101001001112111112221212111222121222222121211122211112212112111112122122222221112111111111111111111111111111111111111111", "positions_angstrom": [[0.218, 3.544, 11.821], [8.316, 8.392, 5.459], [2.014, 2.611, 13.805], [1.722, 0.283, 12.383], [2.65, 1.226, 13.34], [8.12, 4.773, 12.623], [6.318, 6.711, 5.28], [5.038, 2.313, 11.644], [1.421, 1.264, 5.534], [6.827, 0.36, 10.068], [6.534, 1.057, 5.959], [5.37, 5.598, 5.972], [4.649, 9.38, 10.383], [4.291, 5.011, 9.512], [8.747, 8.739, 11.511], [9.295, 0.631, 17.601], [9.181, 1.003, 5.6], [1.27, 0.757, 8.831], [7.911, 9.989, 12.272], [9.116, 1.443, 11.13], [0.269, 9.429, 5.735], [5.67, 9.144, 5.767], [8.038, 7.38, 11.997], [3.36, 7.453, 9.151], [2.613, 5.385, 7.575], [6.63, 5.56, 10.653], [7.86, 4.992, 8.137], [8.038, 2.604, 7.317], [5.06, 5.311, 10.895], [3.978, 0.631, 5.735], [2.709, 4.539, 6.191], [9.184, 5.932, 10.288], [3.762, 8.021, 10.629], [3.137, 3.019, 6.488], [5.168, 0.045, 8.033], [8.206, 8.943, 8.359], [1.348, 9.969, 9.793], [0.126, 0.5, 6.118], [1.202, 4.577, 5.599], [2.591, 0.856, 7.904], [4.855, 3.924, 11.733], [9.595, 8.329, 7.781], [6.825, 8.054, 6.042], [4.488, 6.771, 11.417], [2.78, 1.459, 6.403], [4.666, 1.618, 10.198], [8.992, 4.563, 5.797], [8.01, 5.861, 11.442], [10.44, 6.802, 5.807], [6.598, 1.945, 12.056], [10.389, 5.257, 6.28], [1.313, 9.56, 11.371], [3.793, 6.082, 8.416], [0.961, 1.972, 9.867], [9.325, 3.476, 9.605], [7.62, 0.88, 11.375], [3.939, 5.173, 5.303], [8.042, 10.459, 7.794], [7.034, 8.044, 7.671], [0.086, 0.824, 7.73], [4.993, 6.322, 7.373], [9.786, 8.22, 6.165], [7.77, 4.099, 6.787], [8.379, 8.849, 9.941], [9.235, 4.966, 9.006], [5.269, 0.204, 9.635], [6.305, 4.276, 6.128], [5.329, 0.082, 6.41], [10.173, 2.604, 10.635], [7.97, 1.132, 6.682], [10.423, 5.112, 7.914], [10.336, 8.977, 11.7], [1.227, 7.745, 15.368], [2.813, 3.442, 20.67], [6.691, 7.004, 24.925], [10.851, 6.946, 21.234], [5.282, 1.8, 19.236], [5.571, 3.429, 21.329], [8.207, 8.529, 19.051], [3.112, 8.709, 19.362], [9.454, 1.752, 23.163], [2.734, 8.749, 24.552], [5.32, 0.0, 23.452], [10.441, 6.484, 17.559], [10.568, 3.502, 23.452], [6.954, 5.232, 20.877], [6.732, 5.247, 22.969], [10.853, 3.479, 21.357], [6.598, 0.008, 17.342], [5.238, 5.229, 19.744], [9.133, 6.998, 24.978], [3.881, -0.0, 24.976], [4.205, 5.25, 23.164], [4.726, 1.968, 16.441], [1.44, 7.002, 24.924], [2.909, 6.932, 21.124], [6.691, 3.5, 24.927], [1.483, 8.748, 22.966], [3.882, 3.5, 24.979], [2.733, 5.25, 24.551], [9.132, -0.001, 24.976], [7.986, 8.749, 24.553], [6.068, 8.417, 15.733], [2.734, 1.748, 24.552], [8.112, 3.504, 21.227], [1.482, 5.25, 22.965], [2.86, 0.004, 21.166], [1.699, 8.713, 20.858], [5.582, 7.172, 21.256], [4.204, 1.751, 23.163], [9.456, 8.749, 23.162], [9.453, 5.251, 23.162], [9.616, 6.9, 19.52], [5.703, 4.077, 17.556], [5.873, 10.441, 14.237], [10.839, 10.428, 21.279], [9.132, 3.501, 24.979], [6.732, 1.742, 22.97], [4.352, 7.067, 19.582], [1.481, 1.741, 22.968], [6.491, 2.056, 17.36], [5.556, 0.056, 21.28], [7.984, 1.748, 24.554], [7.012, 8.759, 20.891], [4.181, 10.44, 19.652], [1.786, 5.244, 20.92], [1.602, 1.683, 20.826], [9.435, 3.49, 19.677], [5.319, 3.501, 23.456], [6.781, 1.868, 20.819], [3.882, 7.0, 24.977], [6.732, 8.748, 22.969], [8.061, 0.068, 20.708], [10.57, 0.001, 23.45], [7.984, 5.25, 24.554], [4.204, 8.75, 23.162], [1.441, 3.502, 24.921], [5.32, 7.002, 23.453], [6.692, 0.001, 24.925], [1.44, 0.0, 24.924], [10.541, 1.724, 19.569], [9.608, 10.401, 19.428], [8.122, 7.036, 21.067], [10.57, 7.001, 23.45], [10.87, 5.083, 19.493], [9.703, 1.765, 16.129], [10.31, 3.562, 17.519], [9.11, 8.31, 14.082], [3.904, 9.979, 17.006], [7.798, 5.924, 16.015], [5.881, 5.49, 16.328], [11.313, 4.16, 13.572], [2.168, 5.733, 13.297], [2.634, 6.69, 14.789], [4.13, 6.11, 15.896], [6.113, 4.504, 14.782], [2.444, 8.402, 11.493], [8.317, 5.248, 19.318], [3.735, 8.216, 14.286], [2.716, 1.193, 18.946], [7.755, 9.563, 14.665], [9.902, 5.592, 14.427], [7.777, 2.338, 19.042], [1.031, 1.448, 16.165], [2.808, 5.579, 18.908], [4.14, 3.652, 19.139], [8.445, 8.609, 16.533], [7.903, 2.811, 16.166], [6.817, 8.653, 17.555], [2.647, 3.407, 17.682], [9.854, 3.099, 14.603], [1.653, 5.148, 15.813], [3.048, 0.406, 14.712], [4.051, 1.569, 12.643], [5.668, 8.924, 19.313], [8.193, 4.39, 14.581], [4.518, 9.649, 15.197], [9.757, 7.182, 15.62], [5.804, 6.971, 17.859], [10.766, 8.724, 19.371], [2.904, 1.367, 16.842], [1.219, 4.82, 17.593], [8.973, 0.549, 14.908]]}, "run_times": ["melt and quench of 2 cells with the learned potential PET-MAD, 64 runs (183 atoms): 2,191 to 5,471 s each on 4 vCPUs (AMD EPYC, Intel Xeon).", "r²SCAN relaxation, 128 runs (183 atoms): 156 to 1,100 s each on 16 vCPUs (AMD EPYC, Intel Xeon).", "HSE06 single point, 4 runs (183 atoms): 549 to 808 s each on 16 vCPUs (AMD EPYC)."]}